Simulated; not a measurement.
{"guest": "P", "face": "θ-CuAl₂(001)", "about": "P in place of Al, from the face inwards. That bears on whether it gathers at the face of a growing film of CuAl2, or is buried in it. The face was cut from the crystal with a = 6.04, c = 4.87 Å, with Al outermost.", "method": "Plane-wave PAW DFT in VASP 6.6.1, with its usual datasets at 450 eV. rev-vdW-DF2 made the structures, from the proposals of the learned potential PET-MAD. RPBE, BEEF-vdW and r²SCAN+rVV10 are single points on those, with all lengths scaled to each one's own lattice. The face is an ideal one, in a small cell with no other defect, and energies are electronic unless they say otherwise. The slab is Al48Cu20, 11.9 Å thick with its lowest 24 atoms held, in a cell of 0.73 nm² by 25.7 Å. Its k-mesh is 3×3 for structures and 4×4 shifted for energies, which are extrapolated from a Gaussian smearing of 0.2 eV, and have a dipole correction. The slab's runs have no spin, and each state was tested for a magnet from one start in rev-vdW-DF2. Against rev-vdW-DF2's, lengths are +1.1% in RPBE, +0.4% in BEEF-vdW, -1.1% in r²SCAN+rVV10. The guest is counted from PH3 less 3/2 H2, in the gas, and the atom that it replaces from solid Al, which needn't be in equilibrium with this compound.", "search": "One Al atom was replaced in each of 3 of its planes. At each site, PET-MAD relaxed 32 starts up to 1.5 Å off the site, and DFT the lowest one or two that stayed within 2.4 Å of it and left the other atoms on theirs. Any structure in which whole planes of the film had slid was set aside, even if lower, since these values are for the unfaulted film. The guest may be lower between the atoms, on top of the face, or where a neighbour has filled the site, none of which is sought here, and nor is any barrier.", "known_errors": ["Our check against measurements, mostly quoted ones, had only lone atoms in pure metals, with no halogen and only two on a lattice site. It added the interstitials' zero-point energies. For the deepest H's energy against the enthalpy of solution in the bulk, in 14 cases (H), rev-vdW-DF2 was off by a mean 0.11 eV (24% of their mean size), and by 21% in the changes between them, which met our mark. The first figure is 42% in RPBE, 52% in BEEF-vdW and 23% in r²SCAN+rVV10. For the face's state against the deepest, beside the enthalpy of segregation, in 15 cases (C, S, Si and H), rev-vdW-DF2 was off by a mean 0.29 eV (23% of their mean size), and by 56% in the changes between them, which missed our mark. The first figure is 25% in RPBE, 25% in BEEF-vdW and 30% in r²SCAN+rVV10. Those on a lattice site were off by 0.70 eV (50%) and 0.75 eV (79%), against measurements that we had marked beforehand as weak.", "In random samples, the differences between a case's states and tops moved by a mean 0.01 eV (1% of their mean size) and at most 0.10 eV, in 174 cases, with two more k-points each way in rev-vdW-DF2. Lone atoms' formation energies then moved by a mean 0.01 eV (1% of their mean size) and at most 0.14 eV, in 171 cases. The Bader charges' grid wasn't tested.", "Our DFT code, a second code with its own datasets, differed on the energies between states and tops by a mean 0.02 eV (1% of their mean size) and at most 0.14 eV, in 122 cases, and in r²SCAN+rVV10 by a mean 0.02 eV (1% of their mean size) and at most 0.15 eV, in 122 cases. It didn't repeat the formation energies.", "On lattice sites, a larger slab moved those differences in rev-vdW-DF2 by a mean 0.11 eV (13% of their mean size) and at most 0.53 eV, in 18 cases, and the formation energies by a mean 0.09 eV (5% of their mean size) and at most 0.59 eV, in 20 cases.", "Between the atoms, a larger slab moved those differences in rev-vdW-DF2 by a mean 0.08 eV (4% of their mean size) and at most 0.37 eV, in 9 cases, and the formation energies by a mean 0.05 eV (4% of their mean size) and at most 0.20 eV, in 9 cases.", "With three times the starts, on the same potential, 1 of 119 states and 1 of 15 tops were new or over 0.05 eV lower."], "sites": [{"site_under_the_outermost_atoms_Å": 0.0, "the_guest_lies": "in the site", "formation_energy_eV": {"rev-vdW-DF2": -0.33, "RPBE": 0.07, "BEEF-vdW": -0.23, "r²SCAN+rVV10": -0.14, "range": "0.40 eV, 208% of their mean size", "signs": "differ"}, "energy_over_that_at_4.7_Å_eV": {"rev-vdW-DF2": -0.61, "RPBE": -0.74, "BEEF-vdW": -0.74, "r²SCAN+rVV10": -0.69, "range": "0.13 eV, 19% of their mean size", "signs": "agree"}, "in_rev-vdW-DF2": {"move_off_the_site_Å": 0.39, "height_over_the_clean_face's_outermost_atoms_Å": 0.11, "nearest_neighbours_Å": {"Cu": [2.4, 2.41], "Al": [2.54, 2.62]}, "bader_charge_e": -1.05, "largest_move_of_a_film_atom_Å": 0.5, "it_and_its_neighbours_Å": "P 0.00 0.00 0.11; Cu -0.49 2.11 -0.92; Cu -0.48 -2.12 -0.92; Al 2.52 0.00 -0.15; Al -1.21 0.00 -2.21"}}, {"site_under_the_outermost_atoms_Å": 2.3, "the_guest_lies": "in the site", "formation_energy_eV": {"rev-vdW-DF2": 0.29, "RPBE": 0.82, "BEEF-vdW": 0.52, "r²SCAN+rVV10": 0.63, "range": "0.53 eV, 94% of their mean size", "signs": "agree"}, "energy_over_that_at_4.7_Å_eV": {"rev-vdW-DF2": 0.01, "RPBE": 0.02, "BEEF-vdW": 0.01, "r²SCAN+rVV10": 0.07, "range": "0.06 eV, of values near zero", "signs": "too near zero to tell"}, "in_rev-vdW-DF2": {"move_off_the_site_Å": 0.13, "height_over_the_clean_face's_outermost_atoms_Å": -2.17, "nearest_neighbours_Å": {"Al": [2.54, 2.64, 2.96, 2.96, 3.01], "Cu": [2.55, 2.56, 2.63, 2.64]}, "bader_charge_e": -1.09, "largest_move_of_a_film_atom_Å": 0.2, "it_and_its_neighbours_Å": "P 0.00 0.00 -2.17; Al 2.54 0.00 -2.29; Cu -0.77 2.09 -3.42; Cu -0.77 -2.09 -3.43; Cu -0.83 -2.19 -0.96; Al -1.40 0.00 0.07; Cu -0.83 2.19 -0.94; Al 1.27 1.37 0.13; Al 1.27 -1.38 0.13; Al -1.60 0.00 -4.72"}}, {"site_under_the_outermost_atoms_Å": 4.7, "the_guest_lies": "in the site", "formation_energy_eV": {"rev-vdW-DF2": 0.27, "RPBE": 0.8, "BEEF-vdW": 0.51, "r²SCAN+rVV10": 0.55, "range": "0.53 eV, 100% of their mean size", "signs": "agree"}, "in_rev-vdW-DF2": {"move_off_the_site_Å": 0.01, "height_over_the_clean_face's_outermost_atoms_Å": -4.69, "nearest_neighbours_Å": {"Al": [2.53, 2.85, 2.87], "Cu": [2.54, 2.54, 2.57, 2.57]}, "bader_charge_e": -0.99, "largest_move_of_a_film_atom_Å": 0.19, "it_and_its_neighbours_Å": "P 0.00 0.00 -4.69; Al -2.53 0.00 -4.69; Cu 0.78 -2.11 -5.87; Cu 0.78 2.12 -5.87; Cu 0.78 2.12 -3.46; Cu 0.78 -2.12 -3.46; Al 1.56 0.00 -7.07; Al 1.58 0.00 -2.29"}}], "run_times": ["rev-vdW-DF2 single points on a crystal at several volumes in VASP, 2 runs (1 to 6 atoms): 364 to 532 s each on 16 vCPUs (AMD EPYC).", "RPBE single points on a crystal at several volumes in VASP, 2 runs (1 to 6 atoms): 19 to 125 s each on 16 vCPUs (AMD EPYC).", "BEEF-vdW single points on a crystal at several volumes in VASP, 2 runs (1 to 6 atoms): 347 to 625 s each on 16 vCPUs (AMD EPYC).", "r²SCAN+rVV10 single points on a crystal at several volumes in VASP, 2 runs (1 to 6 atoms): 100 to 693 s each on 16 vCPUs (AMD EPYC).", "a search with the learned potential PET-MAD, 4 runs (68 atoms): 65 to 85 s each on 16 vCPUs (AMD EPYC).", "rev-vdW-DF2 relaxation of a slab in VASP, with the learned potential PET-MAD choosing the steps, 8 runs (68 atoms): 567 to 2,112 s each on 16 vCPUs (AMD EPYC, Intel Xeon).", "rev-vdW-DF2 single point on a slab in VASP, with Bader's charges by critic2, 5 runs (68 atoms): 421 to 655 s each on 16 vCPUs (AMD EPYC).", "RPBE, BEEF-vdW and r²SCAN+rVV10 single points on a slab in VASP, 4 runs (68 atoms): 2,288 to 3,358 s each on 16 vCPUs (AMD EPYC, Intel Xeon).", "rev-vdW-DF2 test for spin in VASP, 4 runs (68 atoms): 1,168 to 9,809 s each on 16 vCPUs (AMD EPYC, Intel Xeon).", "rev-vdW-DF2 relaxation of a molecule, and its single points in four functionals, in VASP, 2 runs (2 to 4 atoms): 132 to 197 s each on 16 vCPUs (AMD EPYC)."]}